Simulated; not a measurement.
{"formula": "Ni5RuRh4", "space_group": "C2/m", "property": "plasma frequency and Fermi velocity", "method": {"name": "r²SCAN", "program": "The DFT code and BoltzTraP2 26.3.1", "known_error": "In our tests on 28 metals, its plasma frequencies missed the measured ones by 13% in the median and were mostly too high, most of all in the magnets Fe and FeSn, at 1.7 and 2.6 times the measured."}, "notes": ["BoltzTraP2 interpolated the bands from 10352 irreducible k-points. The sums over the Fermi surface are at 300 K, without spin–orbit coupling. The plasma frequency is Drude's, unscreened. All electrons are taken to have one mean free path λ, which isn't calculated. Correlations that make electrons heavier are left out.", "These are the figures of the magnetic order that is given, and can change much with that order.", "The remaining notes are on the crystal's structure and ground state.", "r²SCAN can give a metal moments that are too large, or that the real one lacks, and can choose the wrong order."], "caution": "The crystal's structure or ground state is in some doubt; see the notes after the results.", "values": {"plasma_frequency_eV": 4.43, "rms_fermi_velocity_1e5_m_per_s": 3.08, "resistivity_times_mean_free_path_1e-16_ohm_m2": 8.67, "lowest_plasma_frequency_eV": 3.86, "highest_plasma_frequency_eV": 4.87, "resistivity_times_mean_free_path_along_best_axis_1e-16_ohm_m2": 7.41, "resistivity_times_mean_free_path_along_worst_axis_1e-16_ohm_m2": 10.9, "spin_polarisation_of_current_percent": -8}, "structure": {"cell": {"a": 13.315, "b": 3.671, "c": 5.165, "beta": 101.89}, "sites": [["Ni", "2a", 0, 0, 0], ["Ni", "4i", 0.202, 0, 0.1005], ["Ni", "4i", 0.4009, 0, 0.7061], ["Ru", "2c", 0, 0, 0.5], ["Rh", "4i", 0.1998, 0, 0.599], ["Rh", "4i", 0.4014, 0, 0.1915]], "relaxed_in": "r²SCAN", "starting_structure": "a calculated one from the Alexandria database"}, "ground_state": {"method": "r²SCAN", "program": "dft", "energy_above_hull_meV_per_atom": 57, "magnetic_order": "ferromagnetic"}, "notes_on_the_results": {"notes": ["The plasma frequency is 4.87 eV at 3° from c, 4.50 along b and 3.86 at 3° from the normal to the bc plane, with a root mean square of 4.43.", "The resistivity times λ is 7.41 × 10⁻¹⁶ Ω m² at 2° from c, 8.39 along b and 10.9 at 2° from the normal to the bc plane, with a harmonic mean of 8.67.", "The mean plasma frequency is 3.01 eV for the majority spin and 3.25 eV for the minority spin, which add in squares. In these sums the two spins have 0.37 and 0.60 states per eV and atom, with root-mean-square velocities of 3.39 and 2.87 × 10⁵ m/s. With one relaxation time, the current's spin polarisation is 8%, in favour of the minority spin.", "The remaining notes are on the crystal's structure and ground state.", "The ground state leaves out spin–orbit coupling, which is strong on Ru, and can change or remove the moments, and with them the order and any gap."]}, "run_times": {"this_property": ["r²SCAN single point with band energies, 47 runs (10 atoms, 756 k-points, spin-polarised): from 22 s (bands at 181 k-points) to 1.8 min (bands at 384 k-points) on 16 vCPUs, summing to 42 min.", "BoltzTraP2, band interpolation and Boltzmann transport, 3 runs (10 atoms): from 6 s (21 bands, 181 irreducible k-points) to 16 s (23 bands, 1,318 irreducible k-points) on 4 vCPUs (AMD EPYC), summing to 30 s.", "BoltzTraP2, band interpolation and Boltzmann transport, 2 runs (10 atoms, 23 bands): 40 s (3,455 irreducible k-points) and 6.2 min (10,352 irreducible k-points) on 32 vCPUs.", "Together these used 15 vCPU-hours."]}}